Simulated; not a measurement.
{"formula": "Cu2HgSiTe3Se", "space_group": "Cm", "property": "point defect", "of": {"defect": "Cu vacancy"}, "method": {"name": "HSE06 supercell at one k-point, with the atoms held where r²SCAN+rVV10 left them after a search in PBEsol, and corrected for its size", "program": "VASP 6.6.1, with our DFT code for the band gap and the permittivities, and pydefect 0.10.1 for the correction", "known_error": "This sort of defect wasn't checked systematically, but donors' levels deeper than 0.1 eV were 0.3 eV from measured ones on average, and anion vacancies' 0.5 eV."}, "notes": ["A shallow level's depth isn't the hybrid's own, since the model takes its mass and permittivity from the study in r²SCAN.", "The remaining notes are on the crystal's structure and ground state.", "r²SCAN+rVV10 puts Cu's and Ag's filled d levels too high, so such a compound's gap is typically 0.6 to 1.1 eV too narrow, and can close.", "With spin–orbit coupling a gap in r²SCAN+rVV10 is usually too narrow, so it needn't be nearer the real one than the gap without."], "caution": "Some of these results are doubtful; see the notes after them.", "values": {"host_band_gap_eV": 0.7, "stable_charges": [0, -1], "transition_levels": [{"charges": "0/-1", "above_valence_band_eV": 0.02, "below_conduction_band_eV": 0.68, "kind": "shallow acceptor"}]}, "structure": {"cell": {"a": 8.51, "b": 8.543, "c": 7.121, "beta": 126.05}, "sites": [["Cu", "4b", 0, 0.2365, 0], ["Hg", "2a", 0.5011, 0, 0.4891], ["Si", "2a", 0.0069, 0, 0.4757], ["Te", "2a", 0.6368, 0, 0.2091], ["Te", "4b", 0.1328, 0.2275, 0.7585], ["Se", "2a", 0.0989, 0, 0.2275]], "relaxed_in": "r²SCAN+rVV10", "starting_structure": "a calculated one from the Open Quantum Materials Database"}, "ground_state": {"method": "r²SCAN+rVV10", "program": "our DFT code", "energy_above_hull_meV_per_atom": 23, "magnetic_order": "none"}, "notes_on_the_results": {"notes": ["Charges from +1 to −1 were calculated, in a supercell of 48 atoms whose images lie 11.1 Å apart. There, at one mean-value k-point, away from Γ, VASP relaxed six defect structures with PBEsol, and then, with r²SCAN+rVV10, the best at each charge that the defect held. A relaxation stops, often at its first step in the second functional, once it is predicted to gain under 4 meV more in the first or 8 meV in the second, and that gain is counted. One that runs out of steps may have up to 50 meV left. The size correction (after Kumagai and Oba) uses a static permittivity of 12.6 to 16.6 by axis, from our DFT code's perturbation theory with r²SCAN. That functional gives this crystal a direct gap of only 0.27 eV, so the permittivity is a rough one, from a coarse k-mesh that avoids the points of high symmetry.", "VASP then ran HSE06 on two of the defect's structures and on the perfect cell, with the atoms held. Those are the states that were stable in r²SCAN or might become so, and the hybrid hasn't tested any other charge. The valence-band top is the perfect cell's highest level, moved by r²SCAN's step from its k-point to the true top, and the gap of 0.7 eV is HSE06's by our DFT code. Spin–orbit coupling is left out, and may narrow that gap by up to a few tenths of an eV.", "As the Fermi level rises through the gap, the defect's charge goes from 0 to −1. (0/−1) is shallow: no deeper state of its hole was found, and a hydrogen-like model with a calculated band mass of 0.34 free-electron masses binds it by roughly 0.021 eV. No positive state was found to be stable in the gap.", "Counting from the valence-band top, the study from r²SCAN+rVV10's energies, in the same gap, has (0/−1) shallow, about 0.021 eV from the valence-band top by a hydrogen-like model.", "At a charge of −1, its nearest Se (at first 2.41 Å away) moves about 0.05 Å inwards, and its 3 nearest Te (at first 2.56 Å away) move about 0.15 Å inwards.", "In HSE06 some of the charge is in a band at a charge of 0, so that state is left out.", "These further numbers aren't settled. A state at a charge of 0 isn't counted, since some of the charge is in a band. If it is counted, then by HSE06's own states, at 0 and −1, (0/−1) lies 0.02 eV inside the valence band. The energy of so spread a hole depends on the cell. At its one k-point, the perfect crystal's highest filled level lies 0.21 eV below the valence-band top, and the hole gains up to 0.10 eV by exchange with itself."]}, "run_times": {"this_property": ["Our DFT code, r²SCAN single point, 2 runs (8 atoms): 12 s (48 k-points) and 28 s (200 k-points) on 4 vCPUs (AMD EPYC).", "Our DFT code, r²SCAN single point with band energies (8 atoms, 5×5×5 k-mesh, bands at 172 k-points): 15 s on 16 vCPUs (AMD EPYC).", "Our DFT code, r²SCAN single point with band energies, 3 runs (8 atoms): from 11 s (100 k-points, bands at 4 k-points) to 20 s (5×5×5 k-mesh, bands at 5 k-points) on 4 vCPUs, summing to 51 s.", "Our DFT code, HSE06 single point with band energies, 2 runs (8 atoms, 75 k-points): 2.1 min (bands at 2 k-points) and 2.1 min (bands at 5 k-points) on 16 vCPUs (AMD EPYC).", "Our DFT code, HSE06 single point (8 atoms, 75 k-points): 81 s on 16 vCPUs (AMD EPYC).", "Our DFT code, r²SCAN DFPT permittivity and Born charges with their ground state (8 atoms, 45 k-points): 13 min on 4 vCPUs (Intel Xeon 6975P-C).", "Our DFT code, r²SCAN DFPT Γ-point phonons with their ground state (8 atoms, 45 k-points): 39 min on 4 vCPUs (AMD EPYC 9R45).", "pydefect, finite-size charge corrections, 6 runs: 2 to 3 s each on 4 vCPUs, summing to 15 s.", "Its runs, timed or not, include those on the perfect crystal, and the semilocal search for the defect's structures."]}}